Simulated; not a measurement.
{"material": "amorphous Mg₀.₈Y₀.₂O₁.₁ on 4H-SiC", "family": "amorphous insulators on GaN and silicon carbide", "design": {"channel": "4H-SiC", "host": "Mg", "guest": "Y", "share": 0.2, "nitrogen": 0}, "what": "band alignment of amorphous Mg₀.₈Y₀.₂O₁.₁ on 4H-SiC(0001)", "method": "The line-up is the mean of 10 stacks in r²SCAN, and the insulator's edges are the median of 6 vibrating cells in dielectric-dependent PBE0. All were quenched with the learned potential PET-MAD. The channel's edges are HSE06's, with spin–orbit coupling. The code is our DFT code, but for the channel's lattice and spin–orbit shift and the permittivity, which are VASP's. The interfaces are abrupt, with no interlayer. A stack has a gap if r²SCAN gives it over 0.3 eV at its one k-point. The others are averaged in, and the barriers are unsound if they are the majority. The optical permittivity is from r²SCAN in VASP.", "check_against_measurements": {"summary": "Barriers for holes were compared with 18 photoemission values from three groups, mostly of simple oxides on GaN. A change of insulator within one group's values was 0.63 eV off, against 1.03 eV for predicting no change, but among the metal oxides alone it was hardly better than predicting no change. Barriers for electrons failed the same check (1.6 eV off, no better than no change), and oxynitrides, the interface's own dipole and the other properties are unchecked.", "properties": {"barrier for holes": {"bar": "missed, with an error in a change of 0.63 eV, where 0.5 was allowed and predicting no change gives 1.03", "least_change_taken_as_resolved": "0.65 eV"}}, "failed": {"barrier for electrons": "an error in a change of 1.63 eV, against a bar of 0.50 and 1.60 for predicting no change"}}, "known_limit": "Against 12 measured cases on GaN and SiC, ten of this method's conduction edges were within about 0.8 eV, as often high as low. MgO's was about 3 eV too low, and that of an oxide of Al and Ti 1.5 eV too high. So a change in the barrier for electrons between insulators was no better than predicting none.", "caveats": ["By our own rule, a cell is partly crystallised if its cations' strongest Bragg peak is over half a perfect crystal's. Glassy ones have 0.15 to 0.4 of it, and some lie between.", "The hybrid's gaps of these glasses can miss those of real films by about 2 eV either way. Silica's is 9.9 eV against a measured 8.9 (Afanas'ev and Stesmans, 2000), and MgO's barriers on GaN are 2.3 eV for holes and 0.1 for electrons, against a measured 1.2 and 2.8 (Supardan and colleagues, 2019)."], "why_null": "On GaN, this method put the conduction edge about 3 eV too low for MgO, and 1.5 eV too high for an oxide of Al and Ti, so it gives no barrier for electrons for insulators like those.", "percent_of_stacks_with_a_gap": 100.0, "channel_gap_ev": 3.137, "values": {"electron_barrier_ev": null, "hole_barrier_ev": 2.494, "insulator_gap_ev": 5.653, "density_g_cm3": 3.491, "optical_permittivity": 3.137}, "standard_errors_of_sampling": {"electron_barrier_ev": null, "hole_barrier_ev": 0.088, "insulator_gap_ev": 0.056, "density_g_cm3": 0.024, "optical_permittivity": 0.014}, "partly_crystallised_but_counted_with_the_rest": {"stacks": "1 of 10", "cells_of_the_glass": "0 of 6"}, "definitions": "The barrier for holes is the channel's valence edge less the insulator's, and that for electrons is the insulator's conduction edge less the channel's. By our own rule, the glass's valence edge passes over one filled level for every 20 anions, which in oxides usually puts it 0.2 to 0.7 eV under the highest, and with nitrogen can put it further. Its conduction edge passes over up to as many empty levels that are spread over fewer than ten atoms.", "run_times": ["r²SCAN and HSE06 on the channel's crystal in our DFT code (8 atoms): 8 s on 16 vCPUs (Intel Xeon).", "melt, quench and vibrations of the glass with PET-MAD, 6 runs (126 atoms): 1,035 to 3,420 s each on 4 vCPUs (AMD EPYC, Intel Xeon).", "r²SCAN relaxation of the glass in our DFT code, 6 runs (126 atoms): 81 to 481 s each on 16 vCPUs (AMD EPYC, Intel Xeon).", "levels of the glass in our DFT code, once with HSE06 and twice with dielectric-dependent PBE0, 6 runs (126 atoms): 301 to 694 s each on 16 vCPUs (AMD EPYC, Intel Xeon).", "melt and quench of the insulator on the channel with PET-MAD, 10 runs (285 atoms): 640 to 1,549 s each on 16 vCPUs (AMD EPYC, Intel Xeon).", "r²SCAN relaxation of the stack in our DFT code, 10 runs (381 atoms): 188 to 906 s each on 16 vCPUs (Intel Xeon)."]}